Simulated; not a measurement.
{"property": "core-level binding energies and their shifts (XPS)", "surface": "fluorinated anatase TiO₂(101), with 5.2 terminal F and 5.2 bridging F per nm²", "species": "MoO2Cl2 (dichlorodioxomolybdenum), after a reaction on the surface. It has become Cl2FMoO2 (with F from the slab, bonded to the surface's F and Ti). Within the slab 2 Ti–F bonds opened.", "structure_from": "r²SCAN+rVV10 in our DFT code relaxed it, after a search with a learned potential. That search was for the whole adsorbate and met this product on the way, so other products may lie lower, and the barrier to it wasn't calculated. In that functional it lies at -0.57 eV from the clean slab and the free adsorbate.", "series": ["Core levels of the products of the adsorption of compounds of Mo on fluorinated anatase TiO₂(101), with 5.2 terminal F and 5.2 bridging F per nm², changing the ligands", "Core levels of the products of the adsorption of MoO2Cl2 on fluorinated crystalline oxides, changing the oxide"], "slab": "The slab was cut from the bulk crystal, with 4 corrugated layers, of which the lowest is held. Some of the top layer's O were each exchanged for two F, at places that were sought with the learned potential PET-MAD and ranked in r²SCAN+rVV10. Its back has the same ending, which is held too. Here its cell has 24 F, 48 Ti, 86 O, Mo and 2 Cl in all, on 1.16 nm², which makes 0.86 of the added species per nm².", "definition": "A binding energy is the energy that takes one electron out of that atom's core shell, with the other electrons relaxed and the nuclei held, as in the main line of an X-ray photoelectron spectrum (XPS). It counts from the clean face's vacuum level, with the substrate's own lines held where they are on the clean face, as spectra are aligned in practice. A measured spectrum counts from the sample's Fermi level, and so lies several eV lower, so it's the distances between the lines here, the substrate's included, that compare with one. A shift is this line less the other, so that a positive one is a higher binding energy. Its initial-state part is the change in the depth of the shell's Kohn–Sham level without a hole, and its final-state part is the rest, which is negative where the hole is better screened. Satellites, multiplets and vibrations are left out.", "method": "Plane-wave PAW DFT in VASP 6.6.1, in r²SCAN, HSE06 and PBEsol, all on that one structure, with a cutoff of 450 eV, real-space projectors, Gaussian smearing of 0.05 eV, the Γ point, and the Coulomb kernel cut off across the vacuum. The PAW files are F, Ti_sv, O, Mo_sv and Cl_GW. Each energy is the difference of two self-consistent total energies, with and without the hole (ΔSCF). The hole is spherical and has no spin, and the rest of the core is frozen. The runs have no spin. The electron leaves the slab. Our own classical correction turns the thin slab, with a hole in every cell, into a thick solid with one hole. It treats the hole as a charge in a layered dielectric (after Komsa and Pasquarello, Phys. Rev. Lett. 110, 095505, 2013), whose permittivity is the slab's own answer to a field in r²SCAN. With a hole the bands' fillings are held, with few or no empty bands, so VASP's warnings of too few bands and of their order are expected. The energy is minimised until a step gains under 3 meV, or for at most 16 steps (twice, if those still gain over 30), in PBEsol from the ground state's orbitals, and then in each other functional from the last one's. That aims at the state which grows out of the ground state, though where the hole pulls an empty level down, electrons can drift into it. Charges are Bader's, from critic2, and count the hole's own. They're only a rough guide to a shift, since a hole makes its atom's basin swell, and the border between two atoms of one element moves easily. So a species' gain of Bader electrons overstates what the hole draws from the slab, most of all where its atom is bonded to the surface. A bond here is a distance within about 0.4 Å of the sum of two covalent radii.", "scale": "", "known_errors": "Our lab check was on OH, water and small molecules on oxides, half of them on TiO₂. r²SCAN missed 14 measured shifts between two lines of one element in one sample by 0.30 eV on average, or 11% of their mean size (HSE06 by 0.31 eV and PBEsol by 0.29 eV), and by 1.1 at most, and had the right sign in 14 of the 14 of 0.2 eV or more. It missed 4 distances between lines of unlike elements by 0.34 eV on average, or 0.16% (HSE06 by 0.26 eV and PBEsol by 0.53 eV), and by 0.5 at most. That met our own marks. It had no case like this one, with such a species on this sort of substrate, so these values' errors may be larger. A transition metal's own line in a compound is less sure: r²SCAN missed 6 measured shifts of Ti, Cr, Fe and Co between gases by 0.45 eV on average, or 18% (HSE06 by 0.30 eV). The scale of Mo and Ti is set in a metallic crystal, and carries over to other materials less well. On such scales r²SCAN's binding energies of gases were off from measurements by -0.1 to +0.1 eV for Sn, -1.2 to -0.3 eV for Ti, -1.1 to -0.3 eV for Cr, +0.3 to +0.4 eV for Fe and +0.2 to +0.9 eV for Co (at most 0.3%), and no other element was tested. A distance between such a line and another element's has that error too, and shifts between like compounds should be surer. On the molecules by which we chose the PAW files, r²SCAN's shifts differed on average from those of all-electron PySCF, whose whole core relaxes, by 0.17 eV for Mo (3%; 4 molecules; 0.04 eV in the final-state part alone), 0.03 eV for O (2%; 8 molecules; 0.05 eV in the final-state part alone), 0.09 eV for Cl (3%; 7 molecules; 0.03 eV in the final-state part alone), 0.09 eV for Ti (3%; 3 molecules; 0.10 eV in the final-state part alone) and 0.03 eV for F (3%; 8 molecules; 0.01 eV in the final-state part alone). In tests on a few insulators and semiconductors, a line moved by 0.03 eV on average and 0.16 at most with the holes twice as far apart, at the same coverage (21 holes, in PBEsol); by 0.03 eV on average and 0.10 at most with a thicker slab (9 holes, in PBEsol); by 0.01 eV on average and 0.08 at most with a finer k-mesh (15 holes, in PBEsol); by 0.03 eV on average and 0.13 at most with a cutoff of 600 eV and exact projectors (9 holes, in r²SCAN). Between our thin slabs of one compound, the distance of the substrate's own lines from each other varies by up to about 0.4 eV (0.7 in SrTiO₃). No shift of a surface species from a free molecule was checked against measurements, and such a one also has the error of the face's vacuum level. The lines are for this coverage, and include the field of the species in the other cells. In three PBEsol tests outside metals, a quarter of the coverage moved a line by 0.14 to 0.37 eV, or 14 to 27% of the species' change to the vacuum level. A line also depends on its structure: bonds 0.02 Å shorter moved one molecule's Hf 4f by 0.22 eV.", "substrate": {"about": "Its own lines are of a hole on one atom near the clean slab's middle, which is only 8 Å under its outermost atoms, moved by their initial-state shifts to the mean of that element's atoms there.", "binding_energy_eV": {"Ti 2p3/2": {"r²SCAN": 465.16, "HSE06": 465.6, "PBEsol": 464.58}, "O 1s": {"r²SCAN": 537.34, "HSE06": 537.54, "PBEsol": 537.26}}, "electronic_permittivity_in_the_slab's_middle_in_r²SCAN": 6.1, "change_of_the_vacuum_level_from_the_clean_face's_in_r²SCAN_eV": -0.46}, "lines": [{"line": "Mo 3d5/2", "atom": "Mo1", "which_is": "Mo in Cl2MoO2, bonded to 2 O and 2 Cl, and to 2 F of the surface", "atoms_like_it_with_itself": 1, "bond_lengths_ang": {"O": [1.65, 2.04], "Cl": [2.25, 2.26], "surface F": [1.86, 2.38]}, "height_over_the_clean_face's_outermost_heavy_atom_ang": 1.0, "doubt": "Its energy was slow to settle, probably as electrons drifted into a level that the hole pulls down. So every functional's value may include some or all of that transfer, and a measured line may be split, or lie higher. The functionals differ by over 1 eV, which is far more than usual.", "binding_energy_eV": {"r²SCAN": 239.94, "HSE06": 240.86, "PBEsol": 239.28}, "shifts": [{"from": "free MoO2Cl2's Mo bonded to 2 O and 2 Cl", "eV": {"r²SCAN": 0.33, "HSE06": 0.59, "PBEsol": 0.14}, "initial-state_part_in_r²SCAN_eV": 2.13, "final-state_part_in_r²SCAN_eV": -1.8}], "in_r²SCAN": {"bader_charge_without_and_with_the_hole_e": [2.64, 2.32], "species'_gain_of_bader_electrons_with_the_hole": 0.39, "correction_for_the_hole's_images_already_included_eV": 3.69}}, {"line": "O 1s", "atom": "O2", "which_is": "O in Cl2MoO2, bonded to Mo, and to 2 Ti of the surface", "atoms_like_it_with_itself": 1, "bond_lengths_ang": {"Mo": [2.04], "surface Ti": [1.94, 2.0]}, "height_over_the_clean_face's_outermost_heavy_atom_ang": -1.0, "binding_energy_eV": {"r²SCAN": 537.48, "HSE06": 537.65, "PBEsol": 537.43}, "shifts": [{"from": "the substrate's own line", "eV": {"r²SCAN": 0.14, "HSE06": 0.11, "PBEsol": 0.17}, "initial-state_part_in_r²SCAN_eV": 0.02, "final-state_part_in_r²SCAN_eV": 0.12}, {"from": "free MoO2Cl2's O bonded to Mo", "eV": {"r²SCAN": -0.92, "HSE06": -0.79, "PBEsol": -1.03}, "initial-state_part_in_r²SCAN_eV": 0.82, "final-state_part_in_r²SCAN_eV": -1.74}], "in_r²SCAN": {"bader_charge_without_and_with_the_hole_e": [-1.14, -0.76], "species'_gain_of_bader_electrons_with_the_hole": 0.4, "correction_for_the_hole's_images_already_included_eV": 3.43}}, {"line": "Cl 2p3/2", "atom": "Cl3", "which_is": "Cl in Cl2MoO2, bonded to Mo", "atoms_like_it_with_itself": 2, "bond_lengths_ang": {"Mo": [2.26]}, "height_over_the_clean_face's_outermost_heavy_atom_ang": 1.2, "binding_energy_eV": {"r²SCAN": 205.46, "HSE06": 205.6, "PBEsol": 205.38}, "shifts": [{"from": "free MoO2Cl2's Cl bonded to Mo", "eV": {"r²SCAN": -1.09, "HSE06": -0.99, "PBEsol": -1.19}, "initial-state_part_in_r²SCAN_eV": 0.56, "final-state_part_in_r²SCAN_eV": -1.65}], "in_r²SCAN": {"bader_charge_without_and_with_the_hole_e": [-0.39, 0.14], "species'_gain_of_bader_electrons_with_the_hole": 0.25, "range_of_the_like_atoms'_initial-state_shifts_from_this_one_eV": [0.0, 0.1], "correction_for_the_hole's_images_already_included_eV": 3.73}}, {"line": "O 1s", "atom": "O4", "which_is": "O in Cl2MoO2, bonded to Mo", "atoms_like_it_with_itself": 1, "bond_lengths_ang": {"Mo": [1.65]}, "height_over_the_clean_face's_outermost_heavy_atom_ang": 1.4, "binding_energy_eV": {"r²SCAN": 538.59, "HSE06": 538.83, "PBEsol": 538.48}, "shifts": [{"from": "the substrate's own line", "eV": {"r²SCAN": 1.25, "HSE06": 1.3, "PBEsol": 1.22}, "initial-state_part_in_r²SCAN_eV": 0.94, "final-state_part_in_r²SCAN_eV": 0.31}, {"from": "free MoO2Cl2's O bonded to Mo", "eV": {"r²SCAN": 0.19, "HSE06": 0.39, "PBEsol": 0.01}, "initial-state_part_in_r²SCAN_eV": 1.75, "final-state_part_in_r²SCAN_eV": -1.56}], "in_r²SCAN": {"bader_charge_without_and_with_the_hole_e": [-0.64, -0.44], "species'_gain_of_bader_electrons_with_the_hole": 0.29, "correction_for_the_hole's_images_already_included_eV": 3.73}}, {"line": "Ti 2p3/2", "atom": "Ti5", "which_is": "surface Ti bonded to 5 O, and to O of the species", "atoms_like_it_with_itself": 1, "bond_lengths_ang": {"O": [1.94, 1.94, 1.95, 1.98, 1.98], "species O": [1.94]}, "height_over_the_clean_face's_outermost_heavy_atom_ang": -2.6, "doubt": "The functionals differ by over 1 eV, which is far more than usual.", "binding_energy_eV": {"r²SCAN": 465.26, "HSE06": 465.7, "PBEsol": 464.68}, "shifts": [{"from": "the substrate's own line", "eV": {"r²SCAN": 0.1, "HSE06": 0.11, "PBEsol": 0.11}, "initial-state_part_in_r²SCAN_eV": 0.05, "final-state_part_in_r²SCAN_eV": 0.05}], "in_r²SCAN": {"bader_charge_without_and_with_the_hole_e": [2.33, 2.12], "correction_for_the_hole's_images_already_included_eV": 3.29}}, {"line": "F 1s", "atom": "F6", "which_is": "surface F bonded to Mo of the species", "atoms_like_it_with_itself": 1, "bond_lengths_ang": {"species Mo": [1.86]}, "height_over_the_clean_face's_outermost_heavy_atom_ang": 0.4, "binding_energy_eV": {"r²SCAN": 691.14, "HSE06": 691.19, "PBEsol": 691.03}, "in_r²SCAN": {"bader_charge_without_and_with_the_hole_e": [-0.58, 0.03], "correction_for_the_hole's_images_already_included_eV": 3.66}}, {"line": "Ti 2p3/2", "atom": "Ti7", "which_is": "surface Ti bonded to F and 4 O, and to O of the species", "atoms_like_it_with_itself": 1, "bond_lengths_ang": {"F": [1.85], "O": [1.92, 1.94, 1.95, 1.99], "species O": [2.0]}, "height_over_the_clean_face's_outermost_heavy_atom_ang": -1.8, "doubt": "Its energy was slow to settle, probably as electrons drifted into a level that the hole pulls down. So every functional's value may include some or all of that transfer, and a measured line may be split, or lie higher. The functionals differ by over 1 eV, which is far more than usual.", "binding_energy_eV": {"r²SCAN": 465.42, "HSE06": 465.88, "PBEsol": 464.84}, "shifts": [{"from": "the substrate's own line", "eV": {"r²SCAN": 0.26, "HSE06": 0.28, "PBEsol": 0.26}, "initial-state_part_in_r²SCAN_eV": 0.08, "final-state_part_in_r²SCAN_eV": 0.18}], "in_r²SCAN": {"bader_charge_without_and_with_the_hole_e": [2.36, 2.15], "correction_for_the_hole's_images_already_included_eV": 3.32}}, {"line": "F 1s", "atom": "F8", "which_is": "surface F bonded to Ti, and to Mo of the species", "atoms_like_it_with_itself": 1, "bond_lengths_ang": {"Ti": [1.85], "species Mo": [2.38]}, "height_over_the_clean_face's_outermost_heavy_atom_ang": 0.0, "binding_energy_eV": {"r²SCAN": 691.42, "HSE06": 691.52, "PBEsol": 691.24}, "in_r²SCAN": {"bader_charge_without_and_with_the_hole_e": [-0.68, 0.0], "correction_for_the_hole's_images_already_included_eV": 3.49}}], "agreement_of_the_functionals": {"shifts_whose_sign_they_agree_on": 7, "shifts_whose_sign_they_disagree_on": 0, "other_shifts_within_0.1_eV_of_zero_in_one_or_more": 1, "their_mean_span": "0.18 eV, or 34% of the shifts' mean size"}, "clean_face's_top_atoms'_binding_energies_in_r²SCAN_eV": ["F bonded to Ti, 0.0 Å deep: 691.17", "Ti bonded to 2 F and 4 O, 1.7 Å deep: 465.72", "O bonded to 3 Ti, 2.0 Å deep: 537.49", "F bonded to 2 Ti, 1.1 Å deep: 691.94", "Ti bonded to 5 O and F, 2.8 Å deep: 465.37", "O bonded to 3 Ti, 2.5 Å deep: 537.62", "O bonded to 3 Ti, 3.4 Å deep: 537.31"], "structure": {"about": "In Å, with z along the outward normal. The atoms with lines are numbered, and the rest of the species and the slab's nearest atoms follow.", "cell_ang": [[11.325, 0.0, 0.0], [0.0, 10.247, 0.0], [0.0, 0.0, 28.0]], "atoms": ["Mo1 0.00 0.00 0.00", "O2 -0.25 0.05 -2.02", "Cl3 -2.23 -0.31 0.20", "O4 0.06 1.59 0.43", "Ti5 -0.18 1.12 -3.64", "F6 1.76 -0.30 -0.55", "Ti7 -0.20 -1.81 -2.76", "F8 -0.13 -2.18 -0.95", "Cl 0.47 -1.06 1.93", "O -2.08 -2.15 -2.94", "O -0.19 -0.72 -4.37", "O -2.08 1.48 -3.51", "O 1.72 1.46 -3.47", "O -0.17 1.43 -5.56", "O 1.70 -2.14 -2.98", "O -0.17 2.96 -2.94", "O -0.19 -3.65 -3.51", "F 3.75 0.04 -2.14", "F 1.83 2.90 -1.01", "F 3.65 -2.32 -1.01", "F -2.10 2.84 -1.00", "F -4.03 0.04 -2.13", "F -4.08 -2.34 -1.03", "Ti -2.08 3.27 -2.70", "Ti -0.19 -0.40 -6.27", "Ti 1.73 3.28 -2.72", "Ti -2.07 -3.99 -3.75", "Ti 1.69 -3.98 -3.75", "Ti 3.58 -1.86 -2.69"]}, "run_times": ["the ground state of a slab in VASP, in PBEsol and then r²SCAN and then HSE06, with its answer to a field (161 atoms): 5,696 s on 16 vCPUs (AMD EPYC).", "a core hole of a slab in VASP, in PBEsol and then r²SCAN and then HSE06, 8 runs (161 atoms): 2,462 to 4,160 s each on 16 vCPUs (AMD EPYC, Intel Xeon)."]}